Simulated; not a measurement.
{"formula": "SbSF", "space_group": "Pnma", "property": "spin–orbit splittings at the band edges", "method": {"name": "r²SCAN with spin–orbit coupling", "program": "dft", "known_error": "In our tests on 11 semiconductors with no atom heavier than tellurium, r²SCAN's split-off energies were typically 5% under the measured ones (in Carrier and Wei, arXiv:cond-mat/0403409), while its gaps are usually too narrow, and its spin splittings have had only one test against measurement (Sakano et al., arXiv:1205.3005)."}, "notes": ["The bands, and so the gap, were made self-consistent with spin–orbit coupling, with no atom moved.", "The crystal has an inversion, which with time reversal keeps every level twofold, so no band's spins are split.", "Coordinates of k are in the reciprocal axes of the conventional cell.", "The remaining notes are on the crystal's structure and ground state.", "The gap in r²SCAN+rVV10 is typically 20 to 30% too narrow, by our tests."], "values": {"r²SCAN_gap_without_the_coupling_eV": 1.62, "r²SCAN_gap_with_the_coupling_eV": 1.54, "valence_top_at": "near k = (0, 0.22, 0)", "conduction_bottom_at": "near k = (0.26, 0, 0)", "valence_spin_splitting_meV": 0, "valence_spin_splitting_coefficient_α_eV_Å": 0, "conduction_spin_splitting_meV": 0, "conduction_spin_splitting_coefficient_α_eV_Å": 0}, "structure": {"cell": {"a": 5.779, "b": 3.716, "c": 10.72}, "sites": [["Sb", "4c", 0.148, 0.25, 0.132], ["S", "4c", 0.2527, 0.25, 0.4627], ["F", "4c", 0.008, 0.25, 0.7752]], "relaxed_in": "r²SCAN+rVV10", "starting_structure": "a calculated one from the Open Quantum Materials Database"}, "ground_state": {"method": "r²SCAN+rVV10", "program": "dft", "energy_above_hull_meV_per_atom": 78, "magnetic_order": "none"}, "notes_on_the_results": {"notes": ["Without the coupling, neither edge is a threefold level that lies clear of the other bands, so no split-off energy is given."]}, "run_times": {"this_property": ["r²SCAN single point, 2 runs (12 atoms): 6 s (48 k-points) and 10 s (180 k-points) on 4 vCPUs (AMD EPYC).", "r²SCAN single point with band energies (12 atoms, 48 k-points, bands at 85 k-points): 6 s on 16 vCPUs (AMD EPYC).", "r²SCAN single point with band energies (12 atoms, 48 k-points, bands at 11 k-points): 10 s on 4 vCPUs (AMD EPYC).", "r²SCAN+SOC single point with band energies (12 atoms, 48 k-points, with a search for the band edges over many further k-points): 10 s on 16 vCPUs (AMD EPYC).", "Together these used 6.0 vCPU-minutes."]}}